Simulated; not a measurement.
{"formula": "ScMgZn", "space_group": "P-62m", "property": "relaxed structure and formation energy", "method": {"name": "r²SCAN", "program": "dft", "known_error": "On alloys and other crystals with few anions or none in our tests, it missed measured formation enthalpies by 0.05 eV per atom and volumes by 1.5% on average. Its competing phases and elements may have used any of our builds. Put on one zero, their energies agreed within 0.13 meV per atom in nine of ten, but about one magnetic run in fifty ended in another state."}, "notes": ["A learned potential took the relaxation's first steps, and DFT finished it. No distortion of lower symmetry was looked for, except any that an order of spins or orbitals brings, so the crystal may be unstable against one.", "The hull is built from a list of measured and predicted phases of these elements, in the same method. Most of those were relaxed by a learned potential and then loosely by DFT, which in a few left the potential's cell as it was.", "In our tests the cohesive energies of 22 transition metals missed by 0.4 eV per atom on average, and a compound carries its elements' errors in proportion.", "The states at the Fermi level are averaged over about 0.1 eV.", "A label such as Zn1 counts that element's sites, in the structure's order.", "The formation energy is relative to hcp Sc (ferromagnetic in r²SCAN, unlike the real metal; the moments lower that metal by about 40 meV per Sc atom), hcp Mg and hcp Zn."], "structure": {"cell": {"a": 7.521, "c": 3.625}, "sites": [["Sc", "3f", 0.4048, 0, 0], ["Mg", "3g", 0.7401, 0, 0.5], ["Zn", "1a", 0, 0, 0], ["Zn", "2d", "1/3", "2/3", 0.5]], "relaxed_in": "r²SCAN", "before_relaxation": {"source": "a calculated one from the Alexandria database", "space_group": "P-62m", "cell": {"a": 7.605, "c": 3.597}, "sites": [["Sc", "3f", 0.4019, 0, 0], ["Mg", "3g", 0.7367, 0, 0.5], ["Zn", "1a", 0, 0, 0], ["Zn", "2d", "1/3", "2/3", 0.5]]}}, "values": {"formation_energy_eV_per_atom": -0.245, "energy_above_hull_meV_per_atom": 26, "cohesive_energy_eV_per_atom": 2.65, "band_gap_eV": 0.0, "states_at_fermi_level_per_eV_per_atom": 0.52, "unenhanced_sommerfeld_coefficient_mJ_per_K2_per_mol_of_atoms": 1.24, "density_g_per_cm3": 3.78, "volume_Å3_per_atom": 19.73, "magnetic_order": "none", "dimensions_of_bonding": 3, "is_polar": false, "nearest_neighbours_Å": {"Mg–Zn": 2.67, "Sc–Zn": 2.92}, "neighbours": {"Sc": "5 Zn (4 at 2.92 and 1 at 3.04 Å), 6 Mg (2 at 3.11 and 4 at 3.23 Å) and 2 Sc at 3.62 Å", "Mg": "4 Zn (2 at 2.67 and 2 at 2.82 Å) and 6 Sc (2 at 3.11 and 4 at 3.23 Å)", "Zn1": "6 Mg at 2.67 Å and 3 Sc at 3.04 Å", "Zn2": "3 Mg at 2.82 Å and 6 Sc at 2.92 Å"}, "shortest_distances_of_other_pairs_Å": {"Mg–Mg": 3.38, "Zn–Zn": 3.62}, "lowest_mixture_of_other_formulas": [{"formula": "ScZn", "space_group": "Pm-3m", "share_of_atoms": 0.667, "formation_energy_eV_per_atom": -0.407, "structure_is_from": "the Materials Project"}, {"formula": "Mg", "share_of_atoms": 0.333}], "energy_above_that_mixture_meV_per_atom": 26}, "notes_on_the_results": {"notes": ["Another structure of this formula, one from Alexandria in space group P6_3/mmc, lies 20 meV per atom below the crystal. That structure has a formation energy of −0.265 eV per atom and 19.2 Å³ per atom, and is listed with 6 atoms in its primitive cell. On its own mesh of k-points, that structure's gap is zero in r²SCAN.", "The relaxed crystal is itself among the listed phases, one built by analogy with a form of YMgZn.", "No lower state came from starting with parallel or opposed spins. The first, coarse run had moments, which died in the relaxation."]}, "run_times": {"relaxation_and_ground_state": ["The learned potential PET-MAD, first guess at the structure, which DFT may not use (9 atoms): 11 s on 4 vCPUs (Intel Xeon).", "r²SCAN single point, 9 runs: from 10 s (9 atoms, 250 k-points, light settings) to 37 s (9 atoms, 250 k-points, spin-polarised, light settings) on 4 vCPUs (Intel Xeon), summing to 3.8 min.", "r²SCAN single point, 3 runs (18 atoms, 180 k-points, spin-polarised, light settings): 26 to 39 s each on 16 vCPUs (Intel Xeon), summing to 94 s.", "r²SCAN relaxation, 3 runs (9 atoms): from 21 s (686 k-points, 6 steps) to 46 s (275 k-points, spin-polarised, 8 steps) on 16 vCPUs (Intel Xeon), summing to 95 s.", "r²SCAN single point with band energies (9 atoms, 297 k-points, bands at 132 k-points): 11 s on 16 vCPUs (Intel Xeon).", "Together these used 69 vCPU-minutes."]}}